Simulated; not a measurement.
{"formula": "Zr4C2SbSe", "space_group": "P-6m2", "property": "Bader charges", "method": {"name": "r²SCAN, with Bader's analysis of the density", "program": "our DFT code", "known_error": "In our tests on over 100 crystals, our DFT code's and VASP's mean charges of an element differed by 0.01 e in the median, and by about 0.3 e at most, in perchlorates, where our DFT code's match a calculation with all the electrons."}, "notes": ["Sites are numbered by element in the order of the structure's list, and are given only where an element's atoms differ by 0.05 e or more.", "A Bader charge is not an oxidation state: in a salt it's usually smaller, and in an alloy it also counts how the atoms share the space.", "Our own script averages the atoms' charges, and gives any maximum of the density on a bond between two like atoms of a non-metal or metalloid to those atoms.", "Electrons between the atoms, as in an electride, count as an atom's unless the density has a maximum there.", "The values leave out spin–orbit coupling."], "values": {"mean_charges_e": {"Zr": 1.71, "C": -2.22, "Sb": -1.1, "Se": -1.31}, "charges_of_unlike_sites_e": {"Zr1": 1.77, "Zr2": 1.65}, "mean_basin_volumes_Å3": {"Zr": 13.5, "C": 15.6, "Sb": 29.1, "Se": 24.1}}, "structure": {"cell": {"a": 3.471, "c": 13.253}, "sites": [["Zr", "2g", 0, 0, 0.353], ["Zr", "2h", "1/3", "2/3", 0.1702], ["C", "2i", "2/3", "1/3", 0.2622], ["Sb", "1a", 0, 0, 0], ["Se", "1d", "1/3", "2/3", 0.5]], "relaxed_in": "r²SCAN", "starting_structure": "a calculated one from the Open Quantum Materials Database"}, "ground_state": {"method": "r²SCAN", "program": "our DFT code", "energy_above_hull_meV_per_atom": 8, "magnetic_order": "none"}, "run_times": {"this_property": ["Our DFT code, r²SCAN single point with Bader charges (8 atoms, 784 k-points): 26 s on 4 vCPUs (AMD EPYC)."]}}